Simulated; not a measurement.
{"material": "P6₃/mmc Zr(10-10) on Fm-3m LaBi(100)", "family": "joints between two conductors", "design": {"substrate": "LaBi", "film": "Zr", "fit": 1}, "method": "One abrupt interface between two stoichiometric slabs in vacuum, at 0 K, with the film strained to the substrate. Indices are on the axes of each space group's standard setting. Each crystal was relaxed beforehand in r²SCAN+rVV10 in VASP. The learned potential PET-MAD ranked its faces and endings, and with D3 chose the arrangement, and but for magnetic metals and some other magnets set the film's thinning and inner displacements and each slab's far face, which DFT holds as they are. r²SCAN+rVV10 in our DFT code (PAW, 480 eV, dipole correction) relaxed up to 6 Å on each side of the interface, and the same atoms of each slab alone, for up to three pairs of endings. The values are those of the pair with the highest work of separation less the cost of its two cuts, which is the potential's less what the bare slabs gain in DFT.", "check_against_measurements": {"summary": "The works were compared with published values for 30 pairs. The 6 pairs of solid elements, whose values rest on estimated surface energies, were 0.27 J/m² off (root mean square), but the 24 of a metal on a carbide, nitride or boride, mostly measured as liquid drops and then raised by 28% (the median by which the solid metals' calculated surface energies exceed their liquids' measured surface tensions), were 1.3 J/m² too high on average, and their differences hardly beat predicting none (1.15 against 1.26 J/m²). The work functions of 41 faces, nearly all of elements, were 0.31 eV off, and 0.11 eV too low on average. Works between other compounds, and the distance, are unchecked. About a fifth of the library was added after this comparison: most of its magnets, ordered alloys and semimetals, every crystal of over 24 atoms, and those with Pr, Nd or a noble gas.", "properties": {"work of separation": {"bar": "missed, with an error in a change of 1.18 J/m², against a bar of 0.45 and 1.44 for predicting no change", "least_change_taken_as_resolved": "1.45 J/m²"}, "contact potential": {"bar": "missed, with an error in a change of 0.41 eV, against a bar of 0.30 and 0.82 for predicting no change", "least_change_taken_as_resolved": "0.45 eV"}}}, "warnings": ["Nothing tests how far the two crystals would react in time, or whether this interface could be grown. Other faces, endings or oxygen contents can give very different values."], "caution": "Some of these results are doubtful; see the notes after them.", "substrate": {"formula": "LaBi", "space_group": "Fm-3m", "lattice_lengths_A": [6.63, 6.63, 6.63], "face": "(100)", "cells_in_the_ending": 1, "outer_planes_before_relaxing": "LaBi, LaBi at 3.3 Å", "on_the_relaxed_bare_face": "each element's outermost atom lies at a depth of 0.0 Å for Bi and 0.2 Å for La", "bare_work_function_eV": 3.84}, "film": {"formula": "Zr", "space_group": "P6_3/mmc", "lattice_lengths_A": [3.236, 3.236, 5.14], "face": "(10-10)", "cells_in_the_ending": 1, "outer_planes_before_relaxing": "Zr, Zr at 0.9 Å, Zr at 2.8 Å", "note": "The lattice lengths are the unstrained crystal's, and the bare levels the strained film's.", "bare_work_function_eV": 3.81}, "fit": "4 cells of Zr(10-10) on 3 of LaBi(100), with [1-210] along [001], in 65.9 Å² and 64 atoms; the film is strained by +2.4% and −3.3% in the plane and +0.0% along its normal", "values": {"work_of_separation_J_per_m2": 1.94, "shortest_distance_across_A": 3.08, "contact_potential_eV": -0.03}, "standard_errors": {}, "definitions": {"work_of_separation_J_per_m2": "The energy to part the interface into two relaxed slabs, with the film still strained.", "shortest_distance_across_A": "The shortest distance between an atom of the substrate and one of the film.", "contact_potential_eV": "The film's work function less the substrate's, on the bare faces that join."}, "search": ["the learned potential PET-MAD, with D3's dispersion, relaxed 32 placings, and has a work of separation of 2.10 J/m² for this one", "LaBi ends, before relaxing and in one cell of its face, in LaBi, LaBi at 3.3 Å", "Zr ends, before relaxing and in one cell of its face, in Zr, Zr at 0.9 Å, Zr at 2.8 Å"], "other_endings": [], "bonding": "shortest distance across 3.08 Å (Zr–Bi, the film's atom first); contacts within 1.17 times their covalent radii and 0.7 Å of both atoms' shortest: Zr–Bi 12.1 per nm² at 3.08–3.29 Å, Zr–La 12.1 per nm² at 3.41–3.65 Å", "structure": {"cell_A": [[4.688, 4.688, 0.0], [-9.376, 4.688, 0.0], [0.0, 0.0, 38.4]], "symbols": "La Bi La Bi La Bi La Bi La Bi La Bi La Bi La Bi La Bi La Bi La Bi La Bi Zr Zr Zr Zr Zr Zr Zr Zr Zr Zr Zr Zr Zr Zr Zr Zr Zr Zr Zr Zr Zr Zr Zr Zr Zr Zr Zr Zr Zr Zr Zr Zr Zr Zr Zr Zr Zr Zr Zr Zr", "substrate_atoms": 24, "positions_from_the_learned_potential_A": [[-2.35, 7.05, 7.18], [-0.0, 4.7, 7.05], [-4.69, 4.7, 10.34], [-2.35, 7.04, 10.39], [-2.32, 7.02, 13.68], [-4.68, 4.69, 13.72], [-4.79, 4.81, 16.96], [-2.23, 6.94, 17.14], [2.34, 2.36, 7.18], [-4.69, 4.7, 7.05], [-0.0, 0.01, 10.34], [2.34, 2.35, 10.39], [2.35, 2.35, 13.61], [0.0, 0.0, 13.63], [-9.36, 4.69, 16.77], [-7.01, 7.03, 16.89], [-2.35, 2.36, 7.18], [-0.0, 0.02, 7.05], [-0.0, 4.7, 10.34], [-2.35, 2.35, 10.39], [-2.35, 2.36, 13.68], [0.0, 4.69, 13.72], [0.13, 4.56, 16.96], [-2.43, 2.44, 17.15], [-1.76, 1.76, 31.35], [-2.34, 4.69, 30.54], [-0.58, 2.94, 28.66], [-1.16, 5.87, 27.83], [-1.75, 1.76, 25.92], [-2.34, 4.69, 25.03], [-0.58, 2.94, 23.12], [-1.26, 5.96, 22.23], [-1.66, 1.69, 20.09], [-2.33, 4.69, 19.51], [-2.93, 7.62, 31.35], [1.17, 1.18, 30.54], [-6.44, 4.11, 28.66], [-7.02, 7.04, 27.83], [-2.92, 7.62, 25.92], [-8.2, 5.86, 25.03], [-6.42, 4.11, 23.11], [-7.02, 7.04, 22.35], [-2.99, 7.7, 20.08], [-8.06, 5.99, 19.61], [0.58, 4.11, 31.35], [-4.69, 2.35, 30.54], [1.76, 5.28, 28.66], [-3.51, 3.52, 27.83], [0.59, 4.11, 25.92], [-4.68, 2.35, 25.03], [1.76, 5.28, 23.11], [-3.41, 3.43, 22.23], [0.52, 4.17, 20.51], [-4.67, 2.35, 19.52], [-5.28, 5.28, 31.35], [3.52, 3.52, 30.54], [-4.1, 6.45, 28.66], [-9.37, 4.69, 27.83], [-5.27, 5.28, 25.92], [-5.85, 8.21, 25.03], [-4.09, 6.44, 23.12], [-9.37, 4.69, 22.24], [-5.18, 5.22, 20.51], [3.39, 3.41, 19.61]], "relaxed_positions_A": [[-2.35, 7.05, 7.18], [-0.0, 4.7, 7.05], [-4.69, 4.7, 10.34], [-2.35, 7.04, 10.39], [-2.33, 7.03, 13.7], [-4.69, 4.7, 13.68], [-4.78, 4.78, 16.96], [-2.26, 6.96, 17.2], [2.34, 2.36, 7.18], [-4.69, 4.7, 7.05], [-0.0, 0.01, 10.34], [2.34, 2.35, 10.39], [2.34, 2.35, 13.61], [-0.0, 0.01, 13.58], [-9.37, 4.7, 16.75], [-7.03, 7.04, 16.89], [-2.35, 2.36, 7.18], [-0.0, 0.02, 7.05], [-0.0, 4.7, 10.34], [-2.35, 2.35, 10.39], [-2.35, 2.37, 13.7], [-0.0, 4.7, 13.68], [0.1, 4.61, 16.96], [-2.42, 2.43, 17.2], [-1.76, 1.77, 31.44], [-2.34, 4.7, 30.62], [-0.58, 2.94, 28.75], [-1.17, 5.87, 27.92], [-1.75, 1.77, 26.01], [-2.34, 4.7, 25.12], [-0.58, 2.96, 23.2], [-1.27, 5.97, 22.26], [-1.65, 1.65, 20.1], [-2.34, 4.7, 19.59], [-2.94, 7.63, 31.44], [1.17, 1.18, 30.62], [-6.44, 4.11, 28.75], [-7.03, 7.04, 27.92], [-2.93, 7.63, 26.01], [-8.2, 5.87, 25.12], [-6.42, 4.11, 23.2], [-7.03, 7.04, 22.42], [-3.03, 7.74, 20.1], [-8.06, 6.01, 19.61], [0.58, 4.11, 31.44], [-4.69, 2.35, 30.62], [1.76, 5.28, 28.75], [-3.51, 3.53, 27.92], [0.59, 4.11, 26.01], [-4.68, 2.35, 25.12], [1.74, 5.28, 23.2], [-3.41, 3.43, 22.26], [0.54, 4.16, 20.56], [-4.68, 2.35, 19.59], [-5.28, 5.28, 31.44], [3.52, 3.52, 30.62], [-4.1, 6.46, 28.75], [-9.37, 4.7, 27.92], [-5.27, 5.28, 26.01], [-5.85, 8.21, 25.12], [-4.1, 6.43, 23.2], [-9.37, 4.7, 22.33], [-5.22, 5.23, 20.56], [3.38, 3.39, 19.61]], "largest_force_eV_per_A": 0.052}, "notes_on_the_results": {"warnings": ["LaBi has few states at its Fermi level, which its faces, strain or doping can therefore move, and it's calculated without spin–orbit coupling."]}, "run_times": ["structure search with the learned potential PET-MAD and D3 (64 atoms): 102 s on 16 vCPUs (AMD EPYC).", "r²SCAN+rVV10 relaxation of a slab in our DFT code, 3 runs (24 to 64 atoms): 74 to 195 s each on 16 vCPUs (Intel Xeon).", "r²SCAN+rVV10 single point of a slab in our DFT code (64 atoms): 138 s on 60 vCPUs (AMD EPYC).", "r²SCAN+rVV10 single point of a slab in our DFT code, 2 runs (24 to 40 atoms): 126 to 172 s each on 16 vCPUs (Intel Xeon)."]}